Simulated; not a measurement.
{"formula": "Cs2KTbCl6", "space_group": "Fm-3m", "property": "effective masses", "method": {"name": "r²SCAN+rVV10 without spin–orbit coupling or phonons, as the bare bands' conductivity masses, averaged over each edge's carriers at 300 K", "program": "Our DFT code and BoltzTraP2 26.3.1"}, "notes": ["The distance to the next band is the least at one k-point, among the states within 0.1 eV of the edge.", "Real 4f levels, which are left out, can lie within the gap, and then take the place of a band edge.", "Spin–orbit coupling splits a degenerate valence top, and in our tests on nine cubic crystals made the holes' density-of-states mass 1.8 times lighter.", "The remaining notes are on the crystal's structure and ground state.", "A real form can lie above another if it is made at high pressure or temperature. DFT can also misrank two forms, as r²SCAN puts rutile above anatase, and hcp Co above bcc.", "Tb is calculated as trivalent, with its 4f electrons held in the core, so their moment and levels are left out. Its PAW file is pslibrary's, regenerated with an added f projector that was set by agreement with VASP.", "The gap in r²SCAN+rVV10 is usually too narrow, but the 4f levels that are left out, above all Pr's and Tb's, can really lie inside a wide gap, and make the real one narrower still."], "caution": "Some of these results are doubtful; see the notes after them.", "values": {"electron_mass_mₑ": 1.4, "electron_density_of_states_mass_mₑ": 3.6, "effective_density_of_conduction_states_at_300_K_per_cm3": 1.7e+20, "conduction_bottom_at": "Γ", "distance_to_the_next_conduction_band_eV": 0.0, "hole_mass_mₑ": 3.1, "hole_density_of_states_mass_mₑ": 11, "effective_density_of_valence_states_at_300_K_per_cm3": 8.7e+20, "valence_top_at": "Γ", "distance_to_the_next_valence_band_eV": 0.0}, "structure": {"cell": {"a": 11.095}, "sites": [["Cs", "8c", 0.25, 0.25, 0.25], ["K", "4a", 0, 0, 0], ["Tb", "4b", 0.5, 0.5, 0.5], ["Cl", "24e", 0.2635, 0, 0]], "relaxed_in": "r²SCAN+rVV10", "starting_structure": "a calculated one from the Materials Project"}, "ground_state": {"method": "r²SCAN+rVV10", "program": "our DFT code", "energy_above_hull_meV_per_atom": 13, "magnetic_order_without_4f_moments": "none"}, "notes_on_the_results": {"notes": ["Three bands meet at the conduction bottom.", "Three bands meet at the valence top.", "The remaining notes are on the crystal's structure and ground state.", "Another structure of this formula, one from Alexandria in space group P2_1/c, lies 10 meV per atom below the crystal."], "on_the_method": {"known_error": "We have no test on bands as narrow as its holes', whose masses depend strongly on the functional, and whose real carriers often hop as small polarons."}}, "run_times": {"this_property": ["Our DFT code, r²SCAN+rVV10 single point with band energies, 3 runs (10 atoms, 3×3×3 k-mesh): from 6 s (bands at 3 k-points) to 9 s (bands at 16 k-points) on 4 vCPUs (AMD EPYC), summing to 23 s.", "Our DFT code, r²SCAN+rVV10 single point with band energies, 4 runs (10 atoms, 3×3×3 k-mesh): from 8 s (bands at 109 k-points) to 13 s (bands at 320 k-points) on 16 vCPUs (AMD EPYC), summing to 39 s.", "BoltzTraP2, band interpolation and Boltzmann transport (10 atoms, 13 bands, 184 irreducible k-points): 13 s on 4 vCPUs (Intel Xeon).", "Together these used 13 vCPU-minutes."]}}